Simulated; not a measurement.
{"formula": "MnFeCoSi", "space_group": "F-43m", "property": "band gap", "method": {"name": "HSE06, without phonons or spin–orbit coupling", "program": "dft", "known_error": "In our tests HSE06 closed several narrow gaps, of up to 0.3 eV, and an optical one of 0.75 eV. A zero can also be false where the real crystal has a lower symmetry."}, "notes": ["The remaining notes are on the crystal's structure and ground state.", "A crystal with this formula and space group has been made, but this one began from another, predicted structure, and needn't have the same arrangement of atoms.", "r²SCAN puts the magnetic metals Cr, Fe and Co too low in energy beside many of their compounds, so one that has been made can seem unstable, most of all where that element is among its competing phases.", "r²SCAN can give a metal moments that are too large, or that the real one lacks, and can choose the wrong order."], "caution": "Some of these results are doubtful; see the notes after them.", "values": {"band_gap_eV": 0.0}, "structure": {"cell": {"a": 5.645}, "sites": [["Mn", "4a", 0, 0, 0], ["Fe", "4c", 0.25, 0.25, 0.25], ["Co", "4b", 0.5, 0.5, 0.5], ["Si", "4d", 0.75, 0.75, 0.75]], "relaxed_in": "r²SCAN", "starting_structure": "a calculated one from the Open Quantum Materials Database"}, "ground_state": {"method": "r²SCAN", "program": "dft", "energy_above_hull_meV_per_atom": 160, "band_gap_eV": 0.0, "magnetic_order": "ferromagnetic"}, "notes_on_the_results": {"notes": ["Neither spin has a gap at the Fermi level in HSE06.", "The moments change markedly in HSE06: one on Mn is 3.42 μB, against 2.45 μB in r²SCAN.", "In a metal a hybrid usually overstates the moments of d electrons, so the larger moment needn't be the right one.", "The remaining notes are on the crystal's structure and ground state.", "Another structure of this formula, one from OQMD in space group F-43m too but with its atoms arranged differently, lies 90 meV per atom below the crystal."]}, "run_times": {"this_property": ["HSE06 single point with band energies (4 atoms, 7×7×7 k-mesh, bands at 5 k-points, spin-polarised): 27 s on 16 vCPUs (Intel Xeon).", "HSE06 single point (4 atoms, 7×7×7 k-mesh, spin-polarised): 15 s on 16 vCPUs (Intel Xeon).", "Together these used 11 vCPU-minutes."]}}